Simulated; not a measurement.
{"formula": "Sc12Co6Al", "space_group": "Im-3", "property": "electric field gradients and quadrupole couplings", "method": {"name": "r²SCAN", "program": "dft", "known_error": "In our tests on 74 crystals, none a known magnet or with a U, 83 quadrupole couplings lay typically 10% from the measured ones, but small ones can be far off, and in four salts with nearly degenerate d orbitals Fe's Mössbauer splittings were mostly 1.6 to 3 times too large."}, "notes": ["The gradients are for atoms at rest. Vzz is the tensor's principal value of largest size. A coupling is the size of eQVzz/h, for the isotope's tabulated quadrupole moment Q (Stone, IAEA, INDC(NDS)-0833, 2021).", "The gradients are those of the magnetic state, whose order, uneven filling of the orbitals or slight distortion can give a site a gradient or an asymmetry that the structure's symmetry forbids. Where it makes a site's atoms differ, the largest is given. An NQR line leaves out the hyperfine field of that order, which would split it.", "The remaining notes are on the crystal's structure and ground state.", "r²SCAN puts the magnetic metals Cr, Fe and Co too low in energy beside many of their compounds, so one that has been made can seem unstable, most of all where that element is among its competing phases.", "r²SCAN can give a metal moments that are too large, or that the real one lacks, and can choose the wrong order."], "caution": "Some of these results are doubtful; see the notes after them.", "values": {"sites": {"Sc": {"Vzz_1e21_V_per_m2": 1.93, "asymmetry": 0.81, "Vzz_axis": "along ⟨100⟩", "isotope": "45Sc", "quadrupole_coupling_size_MHz": 10.3, "highest_NQR_line_MHz": 2.05}, "Co": {"Vzz_1e21_V_per_m2": 5.17, "asymmetry": 0.77, "isotope": "59Co", "quadrupole_coupling_size_MHz": 52.5, "highest_NQR_line_MHz": 10.5}, "Al": {"Vzz_1e21_V_per_m2": 0.0}}}, "structure": {"cell": {"a": 8.96}, "sites": [["Sc", "24g", 0, 0.1942, 0.295], ["Co", "12e", 0.1198, 0, 0.5], ["Al", "2a", 0, 0, 0]], "relaxed_in": "r²SCAN", "starting_structure": "a calculated one from the Alexandria database"}, "ground_state": {"method": "r²SCAN", "program": "dft", "energy_above_hull_meV_per_atom": 55, "magnetic_order": "ferrimagnetic"}, "notes_on_the_results": {"notes": ["At Co, a coarser mesh of k-points may change the gradient by up to a quarter, or by 0.04 × 10²¹ V/m² where it is small.", "Where the asymmetry is near 1, Vzz's sign and axis say little."]}, "run_times": {"this_property": ["r²SCAN single point with electric field gradients, 2 runs (19 atoms, spin-polarised): 46 s (256 k-points) and 66 s (8×8×8 k-mesh) on 16 vCPUs (AMD EPYC)."]}}